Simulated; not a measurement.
{"formula": "Ba2ZrTiS6", "space_group": "R-3m", "property": "Seebeck coefficient against doping and temperature", "of": {"carriers": "holes"}, "method": {"name": "Boltzmann equation at a constant relaxation time, on HSE06's bands with spin–orbit coupling, as our own script fitted them to its levels and r²SCAN's", "program": "The DFT code and BoltzTraP2 26.3.1", "known_error": "In our tests on 16 doped crystals with gaps under 1 eV in r²SCAN, it missed 66 measured coefficients by 20 μV/K in the median, and nine in ten by under 70. Our checks add no k-points between the lines that a note describes, so a value can occasionally be off by several times what they show, above all where many bands cross near an edge, as in a supercell."}, "notes": ["Each mass is that of one parabolic band with as many holes and the same conductivity or Seebeck coefficient. Those are of the holes alone, and count the undoped crystal's own among them.", "The values without an axis are for grains of all orientations side by side.", "While one sign of carrier conducts, the coefficient depends on how the relaxation time changes with energy, and not on its length. The second set of values has scattering in proportion to the density of states, which in doped crystals missed measurements by more, nearly always falling short, and sometimes had the wrong sign.", "Doping only moves the Fermi level in the static crystal's bands, which is crude at 10²¹ per cm³. Phonon drag and polarons are left out, and whether the crystal can be so doped or so heated isn't calculated."], "caution": "Some of these results are doubtful; see the notes after them.", "structure": {"cell": {"a": 6.932, "c": 35.149}, "sites": [["Ba", "6c", 0, 0, 0.1271], ["Ba", "6c", 0, 0, 0.2918], ["Zr", "6c", 0, 0, 0.4128], ["Ti", "3a", 0, 0, 0], ["Ti", "3b", 0, 0, 0.5], ["S", "18h", 0.1618, 0.8382, 0.0397], ["S", "18h", 0.1646, 0.8354, 0.459]], "relaxed_in": "r²SCAN", "starting_structure": "a calculated one from the Alexandria database"}, "values": {"net_doping_per_cm3": [1e+18, 1e+19, 1e+20, 1e+21], "seebeck_coefficient_microvolt_per_K": {"300 K": [454, 261, 117, 75], "600 K": [595, 413, 241, 121], "900 K": [37, 467, 315, 153]}, "seebeck_coefficient_with_scattering_by_density_of_states_microvolt_per_K": {"300 K": [393, 200, 31, 33], "600 K": [438, 294, 113, 51], "900 K": [-324, 214, 183, 73]}, "seebeck_coefficient_by_axis_microvolt_per_K": {"a": {"300 K": [456, 263, 118, 72], "600 K": [595, 409, 236, 118], "900 K": [131, 472, 310, 151]}, "c": {"300 K": [444, 251, 111, 88], "600 K": [595, 431, 267, 132], "900 K": [-175, 448, 335, 159]}}, "conductivity_over_relaxation_time_1e18_per_ohm_m_s": {"300 K": [0.039, 0.38, 3.1, 23], "600 K": [0.03, 0.29, 2.7, 22], "900 K": [0.087, 0.26, 2.4, 21]}, "conductivity_over_relaxation_time_by_axis_1e18_per_ohm_m_s": {"a": {"300 K": [0.048, 0.47, 4.0, 27], "600 K": [0.037, 0.36, 3.3, 26], "900 K": [0.091, 0.31, 2.9, 24]}, "c": {"300 K": [0.02, 0.19, 1.4, 16], "600 K": [0.016, 0.15, 1.4, 15], "900 K": [0.08, 0.15, 1.4, 14]}}, "undoped_seebeck_coefficient_microvolt_per_K": {"300 K": -448, "600 K": -252, "900 K": -167}, "undoped_seebeck_coefficient_with_scattering_by_density_of_states_microvolt_per_K": {"300 K": -924, "600 K": -512, "900 K": -358}, "undoped_seebeck_coefficient_by_axis_microvolt_per_K": {"a": {"300 K": -274, "600 K": -142, "900 K": -84}, "c": {"300 K": -815, "600 K": -466, "900 K": -318}}, "undoped_conductivity_over_relaxation_time_1e18_per_ohm_m_s": {"300 K": 4e-06, "600 K": 0.0061, "900 K": 0.097}, "undoped_conductivity_over_relaxation_time_by_axis_1e18_per_ohm_m_s": {"a": {"300 K": 4e-06, "600 K": 0.006, "900 K": 0.094}, "c": {"300 K": 3.8e-06, "600 K": 0.0062, "900 K": 0.1}}, "undoped_carriers_of_each_sign_per_cm3": {"300 K": 31000000000000.0, "600 K": 5.8e+16, "900 K": 1.1e+18}, "fermi_level_below_the_valence_band_top_eV": {"300 K": [-0.07, -0.01, 0.09, 0.24], "600 K": [-0.22, -0.1, 0.04, 0.22], "900 K": [-0.36, -0.22, -0.03, 0.2]}, "conductivity_mass_in_electron_masses": {"300 K": [0.73, 0.74, 0.9, 1.2], "600 K": [0.96, 0.97, 1.1, 1.3], "900 K": [1.1, 1.2, 1.2, 1.4]}, "seebeck_mass_in_electron_masses": {"300 K": [0.73, 0.74, 0.94, 2.6], "600 K": [1.2, 1.2, 1.5, 2.3], "900 K": [1.7, 1.7, 1.8, 2.1]}, "highest_power_factor_over_relaxation_time_1e10_W_per_m_K2_s": {"300 K": 13, "600 K": 32, "900 K": 49}, "doping_at_that_power_factor_per_cm3": {"300 K": 1e+21, "600 K": 1e+21, "900 K": 1e+21}, "seebeck_coefficient_at_that_power_factor_microvolt_per_K": {"300 K": 75, "600 K": 123, "900 K": 153}, "with_a_coefficient_of_at_least_100_microvolt_per_K": {"highest_power_factor_over_relaxation_time_1e10_W_per_m_K2_s": {"300 K": 8.3}, "doping_at_that_power_factor_per_cm3": {"300 K": 3e+20}, "seebeck_coefficient_at_that_power_factor_microvolt_per_K": {"300 K": 100}}, "gap_of_these_bands_eV": 0.64}, "ground_state": {"method": "r²SCAN", "program": "dft", "energy_above_hull_meV_per_atom": 41, "magnetic_order": "none"}, "notes_on_the_results": {"notes": ["The bands are r²SCAN's, corrected by a fit to HSE06's own levels at 34 k-points. Near the edges the fit misses a point that is left out of it by about 3 meV, on average.", "The bands have a gap of 0.64 eV, against a gap of 0.17 eV in r²SCAN with spin–orbit coupling.", "Within 0.3 eV of their top, the valence bands have maxima at Γ (one valley), at the zone-boundary point k = (0, 0, 1.5) (one valley, 0.15 eV lower) and at the zone-boundary point k = (0, 0, 1.5) (one valley, 0.20 eV lower). Here k is in the reciprocal axes of the conventional cell. Valleys with a barrier of under 15 meV between them count as one. Where two bands cross, the interpolation can make the crossing look like a valley.", "The sums count the calculated bands' states within 1.2 eV of the band edges, with BoltzTraP2's limit on the Fermi function's argument (fd._FD_XMAX) set to 60. For the second set, our script finds the mean squared velocity at each energy in bins of 0.005 meV, on up to eight randomly shifted k-meshes.", "BoltzTraP2 interpolated the bands from 194 k-points that symmetry leaves distinct, and misses further points near the edges by about 1 meV. The crystal's lattice planes lie up to 11.7 Å apart, so each k-point near a band edge was put on a line of 12 across the zone, at right angles to those planes. As a check, the sums were repeated with lines of half as many, and with a Fourier series that is smoother from one line to the next, each time with other random shifts. That changes the given tables of Seebeck coefficients and conductivities by 3% or less, with a coefficient's size taken as at least 86 μV/K and at most 500.", "The undoped crystal's own electrons and holes change the coefficient by 10 μV/K or more up to 10¹⁸ per cm³ at 600 K and up to 10¹⁹ at 900 K, and the second set's often at heavier doping and lower temperature too. Those values hang on the gap, and on giving electrons and holes the same relaxation time.", "The undoped values hang on the gap, and the coefficient above all on the assumption that electrons and holes have the same relaxation time. At 300 and 600 K they hold only for a perfect crystal, since a real one's defects can outnumber so few carriers.", "The highest power factor is sought among the dopings of 10¹⁷ to 10²¹ per cm³ that give the coefficient the carriers' own sign, and leave the Fermi level within 0.5 eV of the gap. At 300 and 900 K it is still rising at one of those limits. At 300 K its coefficient is under 100 μV/K in size, so the carriers' own conduction of heat would leave a poor thermoelectric.", "The remaining notes are on the crystal's structure and ground state.", "In r²SCAN, a gap as narrow as this crystal's is often half the real one, or less."]}, "run_times": {"this_property": ["r²SCAN+SOC single point with band energies, 4 runs (20 atoms, 49 k-points): from 19 s (bands at 4 k-points) to 2.4 min (bands at 71 k-points) on 16 vCPUs (Intel Xeon), summing to 4.0 min.", "Gaussian-process model of a hybrid's correction to the bands, 3 runs: 1 to 2 s each on 4 vCPUs (AMD EPYC), summing to 5 s.", "HSE06+SOC single point with band energies, 4 runs (20 atoms, 16 k-points, light settings): from 2.8 min to 4.0 min (both of those: bands at 6 k-points) on 32 vCPUs (Intel Xeon), summing to 14 min.", "r²SCAN+SOC single point with band energies, 2 runs (20 atoms, 49 k-points): 2.9 min (bands at 60 k-points) and 6.8 min (bands at 61 k-points) on 16 vCPUs (Intel Xeon).", "BoltzTraP2, band interpolation and Boltzmann transport, 3 runs (20 atoms, 15 bands): from 7 s (194 irreducible k-points) to 14 s (130 irreducible k-points) on 4 vCPUs (AMD EPYC), summing to 34 s.", "BoltzTraP2, band interpolation and search for valleys (20 atoms, 15 bands, 79 irreducible k-points): 3 s on 4 vCPUs (AMD EPYC).", "Together these used 11 vCPU-hours."]}}